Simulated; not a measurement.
{"material": "Cu₃Au(111) on MoSi₂(101) (molybdenum disilicide structure)", "family": "metal films on silicides and a germanide", "design": {"metal": "Cu3Au(111)", "substrate": "MoSi2(101)"}, "interface": "Cu₃Au(111) on MoSi₂(101) (molybdenum disilicide structure)", "metal_structure": "L1₂", "model": "A clean film on a clean face, at 0 K. It is strained to a common cell with at least six of its atoms to a layer, and never to a smaller one or a multiple of that, even where the two lattices match, so it usually meets the face at many different sites. The work of adhesion is the work to part them, or twice the metal's surface energy if that is less. The contact angle follows from it by the Young–Dupré equation.", "method": "r²SCAN+rVV10 with PAW at 450 eV, in the DFT code. The learned potential PET-MAD searched for the face's reconstruction and the film's placing, and DFT relaxed the lowest that it found, with the ceramic's lower half held and the film's outer layers rigid. There is no dipole correction. Each material's crystal and surface energy, and an insulator's band edges, were calculated once beforehand, and aren't among this design's timed runs.", "check_against_measurements": {"summary": "No measurement of wetting was found for these crystals, so the values are unchecked. On insulating oxides and halides, the same method's changes were 0.73 J/m² off, against 0.84 for predicting none.", "properties": {}}, "warnings": ["The film is perfectly ordered, and none of its elements is let gather at a face. Its contact angle is only formal."], "work_of_adhesion_J_per_m2": 2.95, "work_to_part_J_per_m2": 2.95, "work_to_part_before_sides_relax_J_per_m2": 3.31, "work_to_part_by_PET_MAD_J_per_m2": 2.54, "given_back_as_sides_relax_J_per_m2": {"film": 0.33, "ceramic": 0.03}, "contact_angle_degrees": 35, "metal_surface_energy_J_per_m2": 1.63, "ceramic_surface_energy_mean_of_both_faces_J_per_m2": 2.61, "first_layer_above_highest_ceramic_atom_angstrom": 1.79, "first_layer_to_nearest_ceramic_atom": {"Au–Si": {"least_angstrom": 2.34, "mean_angstrom": 2.51, "film_atoms": 5, "film_atoms_near_the_least": 4, "near_means_within_angstrom": 0.35}, "Au–Mo": {"least_angstrom": 2.86, "mean_angstrom": 3.1, "film_atoms": 5, "film_atoms_near_the_least": 4, "near_means_within_angstrom": 0.35}, "Cu–Si": {"least_angstrom": 2.27, "mean_angstrom": 2.39, "film_atoms": 15, "film_atoms_near_the_least": 15, "near_means_within_angstrom": 0.35}, "Cu–Mo": {"least_angstrom": 2.66, "mean_angstrom": 3.05, "film_atoms": 15, "film_atoms_near_the_least": 7, "near_means_within_angstrom": 0.35}}, "in_the_top_angstrom_of_a_cell_of_the_bare_face": "1 Si and 1 Mo", "area_angstrom2": 121.4, "film_principal_strains": [0.0536, -0.0363], "angle_as_laid_between_film_shortest_in_plane_bond_and_face_shortest_repeat_degrees": 27.8, "k_mesh": [3, 2, 1], "crystals": ["MoSi₂ is indexed in I4/mmm, with a = 3.197 Å, c = 7.811 Å, as DFT relaxed it. It started from the Crystallography Open Database's entry 1010282, which PET-MAD relaxed first.", "Cu₃Au is indexed in Pm-3m, with a = 3.716 Å, as DFT relaxed it. It started from the Crystallography Open Database's entry 9013496, which PET-MAD relaxed first."], "structure_relaxed_by_PET_MAD": {"cell_angstrom": [[3.397, 8.968, 0.0], [-13.538, 0.0, 0.0], [0.0, 0.0, 26.923]], "elements": ["Si", "Si", "Si", "Si", "Si", "Si", "Si", "Si", "Si", "Mo", "Mo", "Mo", "Mo", "Mo", "Mo", "Mo", "Mo", "Mo", "Si", "Si", "Si", "Si", "Si", "Si", "Si", "Si", "Si", "Si", "Si", "Si", "Si", "Si", "Si", "Si", "Si", "Si", "Mo", "Mo", "Mo", "Mo", "Mo", "Mo", "Mo", "Mo", "Mo", "Si", "Si", "Si", "Si", "Si", "Si", "Si", "Si", "Si", "Si", "Si", "Si", "Si", "Si", "Si", "Si", "Si", "Si", "Mo", "Mo", "Mo", "Mo", "Mo", "Mo", "Mo", "Mo", "Mo", "Si", "Si", "Si", "Si", "Si", "Si", "Si", "Si", "Si", "Cu", "Cu", "Cu", "Cu", "Cu", "Cu", "Cu", "Cu", "Cu", "Cu", "Cu", "Cu", "Cu", "Cu", "Cu", "Au", "Au", "Au", "Au", "Au", "Cu", "Cu", "Cu", "Cu", "Cu", "Cu", "Cu", "Cu", "Cu", "Cu", "Cu", "Cu", "Cu", "Cu", "Cu", "Au", "Au", "Au", "Au", "Au", "Cu", "Cu", "Cu", "Cu", "Cu", "Cu", "Cu", "Cu", "Cu", "Cu", "Cu", "Cu", "Cu", "Cu", "Cu", "Au", "Au", "Au", "Au", "Au", "Cu", "Cu", "Cu", "Cu", "Cu", "Cu", "Cu", "Cu", "Cu", "Cu", "Cu", "Cu", "Cu", "Cu", "Cu", "Au", "Au", "Au", "Au", "Au"], "positions_angstrom": [[-3.292, 1.248, 5.5], [-7.804, 1.248, 5.5], [-12.317, 1.248, 5.5], [-2.16, 4.237, 5.5], [-6.672, 4.237, 5.5], [-11.185, 4.237, 5.5], [-1.027, 7.227, 5.5], [-5.54, 7.227, 5.5], [-10.052, 7.227, 5.5], [-1.074, 2.116, 6.389], [-5.586, 2.116, 6.389], [-10.099, 2.116, 6.389], [0.059, 5.105, 6.389], [-4.454, 5.105, 6.389], [-8.967, 5.105, 6.389], [1.191, 8.095, 6.389], [-3.322, 8.095, 6.389], [-7.834, 8.095, 6.389], [-10.135, 8.966, 7.295], [-1.11, 8.966, 7.295], [-5.623, 8.966, 7.295], [-12.4, 2.987, 7.295], [-3.375, 2.987, 7.295], [-7.887, 2.987, 7.295], [-11.268, 5.977, 7.295], [-2.242, 5.977, 7.295], [-6.755, 5.977, 7.295], [-2.243, 0.85, 8.276], [-6.755, 0.85, 8.276], [-11.268, 0.85, 8.276], [-1.11, 3.839, 8.276], [-5.623, 3.839, 8.276], [-10.136, 3.839, 8.276], [0.022, 6.829, 8.276], [-4.491, 6.829, 8.276], [-9.003, 6.829, 8.276], [0.016, 1.703, 9.281], [-4.496, 1.703, 9.281], [-9.009, 1.703, 9.281], [1.149, 4.692, 9.281], [-3.364, 4.692, 9.281], [-7.876, 4.692, 9.281], [2.281, 7.682, 9.281], [-2.232, 7.682, 9.281], [-6.744, 7.682, 9.281], [-2.245, 2.552, 10.281], [-6.761, 2.564, 10.29], [-11.281, 2.562, 10.297], [-1.115, 5.558, 10.286], [-5.636, 5.552, 10.289], [-10.147, 5.545, 10.27], [0.006, 8.549, 10.293], [-4.516, 8.555, 10.3], [-9.012, 8.541, 10.298], [-1.106, 0.393, 11.234], [-5.609, 0.444, 11.253], [-10.146, 0.41, 11.26], [0.035, 3.417, 11.27], [-4.469, 3.41, 11.243], [-8.981, 3.44, 11.243], [1.146, 6.413, 11.217], [-3.361, 6.382, 11.217], [-7.884, 6.368, 11.256], [-3.355, 1.28, 12.222], [-7.906, 1.32, 12.223], [-12.411, 1.267, 12.223], [-2.238, 4.268, 12.169], [-6.721, 4.261, 12.191], [-11.271, 4.31, 12.199], [-1.149, 7.276, 12.2], [-5.652, 7.25, 12.207], [-10.155, 7.219, 12.19], [-1.12, 2.087, 13.066], [-5.609, 2.17, 13.088], [-10.19, 2.186, 13.053], [-0.02, 5.23, 13.092], [-4.466, 5.162, 13.097], [-9.053, 5.087, 13.169], [1.13, 8.094, 13.116], [-3.48, 8.122, 12.97], [-7.956, 8.076, 13.132], [1.242, 14.616, 14.478], [-12.29, 9.352, 15.078], [-6.725, 7.151, 14.846], [-3.367, 10.792, 15.05], [-7.918, 12.472, 14.843], [-4.518, 6.288, 15.123], [-0.962, 10.188, 14.885], [-10.081, 8.694, 14.405], [-5.609, 11.492, 15.034], [-10.185, 13.44, 15.247], [-1.559, 12.738, 14.923], [-0.234, 7.29, 14.902], [-5.625, 15.611, 15.018], [-5.105, 8.984, 14.645], [-10.006, 11.032, 15.039], [-2.597, 8.157, 15.149], [0.985, 12.022, 14.92], [-7.678, 9.801, 15.022], [-4.016, 13.557, 14.973], [-11.473, 6.104, 14.753], [-1.268, 8.687, 17.189], [-10.971, 12.18, 17.198], [-6.189, 10.362, 17.168], [-2.172, 13.998, 17.098], [-10.252, 6.784, 17.16], [-3.749, 9.479, 17.148], [0.228, 13.228, 17.053], [-8.526, 11.326, 17.104], [-7.853, 5.931, 17.162], [-12.522, 7.686, 17.066], [-3.392, 6.874, 17.25], [0.654, 10.516, 17.172], [-8.199, 8.489, 17.123], [-4.119, 12.164, 17.165], [-8.787, 14.053, 17.166], [-1.737, 11.331, 17.132], [-1.059, 5.964, 17.1], [-6.46, 13.091, 17.033], [-5.759, 7.741, 17.111], [-10.534, 9.47, 17.077], [-4.297, 8.086, 19.277], [-0.231, 11.673, 19.277], [-9.033, 9.88, 19.277], [-4.967, 13.467, 19.277], [-13.099, 6.292, 19.277], [-1.929, 7.189, 19.277], [-11.401, 10.776, 19.277], [-6.665, 8.983, 19.277], [-2.599, 12.57, 19.277], [-7.334, 14.364, 19.277], [-2.264, 9.88, 19.277], [1.802, 13.467, 19.277], [-7.0, 11.673, 19.277], [-6.33, 6.292, 19.277], [-11.066, 8.086, 19.277], [-0.566, 14.364, 19.278], [0.104, 8.983, 19.278], [-8.698, 7.189, 19.278], [-4.632, 10.776, 19.278], [-9.368, 12.57, 19.278], [0.901, 14.663, 21.423], [-11.967, 9.282, 21.423], [-7.231, 7.488, 21.423], [-3.165, 11.075, 21.423], [-7.901, 12.869, 21.423], [-4.863, 6.591, 21.423], [-0.797, 10.179, 21.423], [-9.599, 8.385, 21.423], [-5.533, 11.972, 21.423], [-10.268, 13.766, 21.423], [-1.132, 12.869, 21.423], [-0.462, 7.488, 21.423], [-5.868, 14.663, 21.423], [-5.198, 9.282, 21.423], [-9.934, 11.076, 21.423], [-2.83, 8.385, 21.423], [1.236, 11.972, 21.423], [-7.566, 10.179, 21.423], [-3.5, 13.766, 21.423], [-11.632, 6.591, 21.423]]}, "structure_relaxed_by_DFT": {"cell_angstrom": [[3.397, 8.968, 0.0], [-13.538, 0.0, 0.0], [0.0, 0.0, 26.923]], "elements": ["Si", "Si", "Si", "Si", "Si", "Si", "Si", "Si", "Si", "Mo", "Mo", "Mo", "Mo", "Mo", "Mo", "Mo", "Mo", "Mo", "Si", "Si", "Si", "Si", "Si", "Si", "Si", "Si", "Si", "Si", "Si", "Si", "Si", "Si", "Si", "Si", "Si", "Si", "Mo", "Mo", "Mo", "Mo", "Mo", "Mo", "Mo", "Mo", "Mo", "Si", "Si", "Si", "Si", "Si", "Si", "Si", "Si", "Si", "Si", "Si", "Si", "Si", "Si", "Si", "Si", "Si", "Si", "Mo", "Mo", "Mo", "Mo", "Mo", "Mo", "Mo", "Mo", "Mo", "Si", "Si", "Si", "Si", "Si", "Si", "Si", "Si", "Si", "Cu", "Cu", "Cu", "Cu", "Cu", "Cu", "Cu", "Cu", "Cu", "Cu", "Cu", "Cu", "Cu", "Cu", "Cu", "Au", "Au", "Au", "Au", "Au", "Cu", "Cu", "Cu", "Cu", "Cu", "Cu", "Cu", "Cu", "Cu", "Cu", "Cu", "Cu", "Cu", "Cu", "Cu", "Au", "Au", "Au", "Au", "Au", "Cu", "Cu", "Cu", "Cu", "Cu", "Cu", "Cu", "Cu", "Cu", "Cu", "Cu", "Cu", "Cu", "Cu", "Cu", "Au", "Au", "Au", "Au", "Au", "Cu", "Cu", "Cu", "Cu", "Cu", "Cu", "Cu", "Cu", "Cu", "Cu", "Cu", "Cu", "Cu", "Cu", "Cu", "Au", "Au", "Au", "Au", "Au"], "positions_angstrom": [[-3.292, 1.248, 5.5], [-7.804, 1.248, 5.5], [-12.317, 1.248, 5.5], [-2.16, 4.237, 5.5], [-6.672, 4.237, 5.5], [-11.185, 4.237, 5.5], [-1.027, 7.227, 5.5], [-5.54, 7.227, 5.5], [-10.052, 7.227, 5.5], [-1.074, 2.116, 6.389], [-5.586, 2.116, 6.389], [-10.099, 2.116, 6.389], [0.059, 5.105, 6.389], [-4.454, 5.105, 6.389], [-8.967, 5.105, 6.389], [1.191, 8.095, 6.389], [-3.322, 8.095, 6.389], [-7.834, 8.095, 6.389], [-10.135, 8.966, 7.295], [-1.11, 8.966, 7.295], [-5.623, 8.966, 7.295], [-12.4, 2.987, 7.295], [-3.375, 2.987, 7.295], [-7.887, 2.987, 7.295], [-11.268, 5.977, 7.295], [-2.242, 5.977, 7.295], [-6.755, 5.977, 7.295], [-2.243, 0.85, 8.276], [-6.755, 0.85, 8.276], [-11.268, 0.85, 8.276], [-1.11, 3.839, 8.276], [-5.623, 3.839, 8.276], [-10.136, 3.839, 8.276], [0.022, 6.829, 8.276], [-4.491, 6.829, 8.276], [-9.003, 6.829, 8.276], [0.016, 1.703, 9.281], [-4.496, 1.703, 9.281], [-9.009, 1.703, 9.281], [1.149, 4.692, 9.281], [-3.364, 4.692, 9.281], [-7.876, 4.692, 9.281], [2.281, 7.682, 9.281], [-2.232, 7.682, 9.281], [-6.744, 7.682, 9.281], [-2.242, 2.553, 10.264], [-6.753, 2.564, 10.27], [-11.277, 2.555, 10.286], [-1.117, 5.552, 10.27], [-5.625, 5.547, 10.275], [-10.143, 5.539, 10.26], [0.015, 8.543, 10.274], [-4.51, 8.55, 10.281], [-9.004, 8.541, 10.289], [-1.112, 0.394, 11.236], [-5.619, 0.448, 11.244], [-10.151, 0.418, 11.278], [0.025, 3.421, 11.268], [-4.48, 3.414, 11.242], [-8.999, 3.426, 11.231], [1.132, 6.416, 11.219], [-3.374, 6.386, 11.219], [-7.884, 6.38, 11.252], [-3.377, 1.285, 12.198], [-7.925, 1.328, 12.198], [-12.428, 1.28, 12.218], [-2.263, 4.272, 12.153], [-6.749, 4.266, 12.167], [-11.296, 4.317, 12.191], [-1.174, 7.283, 12.173], [-5.675, 7.261, 12.195], [-10.182, 7.221, 12.179], [-1.144, 2.108, 13.027], [-5.638, 2.159, 13.057], [-10.205, 2.21, 13.063], [-0.063, 5.232, 13.056], [-4.502, 5.169, 13.071], [-9.055, 5.097, 13.094], [1.104, 8.104, 13.092], [-3.503, 8.148, 12.943], [-7.989, 8.08, 13.114], [1.193, 14.605, 14.495], [-12.306, 9.328, 15.077], [-6.79, 7.165, 14.842], [-3.379, 10.821, 15.034], [-7.934, 12.5, 14.849], [-4.582, 6.274, 15.104], [-0.983, 10.16, 14.867], [-10.093, 8.639, 14.433], [-5.638, 11.465, 15.055], [-10.203, 13.447, 15.2], [-1.54, 12.722, 14.911], [-0.313, 7.345, 14.896], [-5.676, 15.515, 14.99], [-5.143, 8.999, 14.646], [-10.046, 11.015, 15.004], [-2.688, 8.15, 15.135], [0.981, 12.009, 14.898], [-7.731, 9.806, 14.996], [-4.013, 13.527, 14.933], [-11.549, 6.155, 14.751], [-1.277, 8.687, 17.127], [-10.967, 12.177, 17.147], [-6.218, 10.348, 17.144], [-2.178, 13.986, 17.073], [-10.257, 6.789, 17.126], [-3.766, 9.493, 17.11], [0.232, 13.219, 17.022], [-8.538, 11.327, 17.07], [-7.849, 5.923, 17.117], [-12.527, 7.675, 17.041], [-3.404, 6.856, 17.216], [0.65, 10.516, 17.131], [-8.199, 8.484, 17.084], [-4.12, 12.18, 17.136], [-8.802, 14.045, 17.123], [-1.74, 11.327, 17.096], [-1.069, 5.964, 17.06], [-6.468, 13.099, 16.989], [-5.76, 7.731, 17.066], [-10.533, 9.466, 17.05], [-4.296, 8.086, 19.22], [-0.23, 11.673, 19.22], [-9.032, 9.88, 19.22], [-4.966, 13.467, 19.22], [-13.098, 6.292, 19.22], [-1.928, 7.189, 19.22], [-11.4, 10.776, 19.22], [-6.664, 8.983, 19.22], [-2.598, 12.57, 19.22], [-7.334, 14.364, 19.22], [-2.263, 9.88, 19.22], [1.803, 13.467, 19.22], [-6.999, 11.673, 19.22], [-6.329, 6.292, 19.22], [-11.065, 8.086, 19.22], [-0.565, 14.364, 19.22], [0.105, 8.983, 19.22], [-8.697, 7.189, 19.22], [-4.631, 10.776, 19.22], [-9.367, 12.57, 19.22], [0.902, 14.663, 21.365], [-11.966, 9.282, 21.365], [-7.23, 7.488, 21.365], [-3.164, 11.075, 21.365], [-7.9, 12.869, 21.365], [-4.862, 6.591, 21.365], [-0.796, 10.178, 21.365], [-9.598, 8.385, 21.365], [-5.532, 11.972, 21.365], [-10.268, 13.766, 21.365], [-1.131, 12.869, 21.365], [-0.461, 7.488, 21.365], [-5.866, 14.663, 21.365], [-5.197, 9.282, 21.365], [-9.933, 11.075, 21.365], [-2.829, 8.385, 21.365], [1.237, 11.972, 21.365], [-7.565, 10.178, 21.365], [-3.499, 13.766, 21.365], [-11.631, 6.591, 21.365]]}, "run_times": ["search of a film's placings with PET-MAD (161 atoms): 224 s on 16 vCPUs (AMD EPYC).", "r²SCAN+rVV10 relaxation of a slab, 5 runs (80 to 161 atoms): 64 to 872 s each on 16 vCPUs (AMD EPYC, Intel Xeon)."]}